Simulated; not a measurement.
{"formula": "CaMn4Se8", "space_group": "R-3m", "property": "band gap", "method": {"name": "HSE06, without phonons or spin–orbit coupling", "program": "dft", "known_error": "In our tests HSE06 and r²SCAN disagreed on which magnets are half-metals, as on Co₂MnSi and Co₂FeSi, and we have no test of one spin's gap against measurement."}, "notes": ["HSE06 exaggerates a metal's splitting of the spins, and can make a half-metal of one that really has no such gap, or no moments.", "The calculation keeps the crystal's symmetry, so it could miss a gap that needs orbitals or charges to order, or atoms to pair.", "The remaining notes are on the crystal's structure and ground state.", "Without a U, r²SCAN can turn an insulating sulfide or selenide with moments into a metal, as r²SCAN did GaV₄S₈ in our tests, though most such metals had no gap in HSE06 either.", "r²SCAN can give a metal moments that are too large, or that the real one lacks, and can choose the wrong order."], "caution": "The crystal's structure or ground state is in some doubt; see the notes after the results.", "structure": {"cell": {"a": 7.333, "c": 20.862}, "sites": [["Ca", "3a", 0, 0, 0], ["Mn", "3b", 0, 0, 0.5], ["Mn", "9d", 0.5, 0, 0.5], ["Se", "6c", 0, 0, 0.2323], ["Se", "18h", 0.1627, 0.8373, 0.0988]], "relaxed_in": "r²SCAN", "starting_structure": "a calculated one from the Alexandria database"}, "values": {"band_gap_eV": 0.0, "gap_of_one_spin_eV": 2.13}, "ground_state": {"method": "r²SCAN", "program": "dft", "energy_above_hull_meV_per_atom": 57, "band_gap_eV": 0.0, "magnetic_order": "ferromagnetic", "kind_of_order_is_decided_in_this_method": false}, "notes_on_the_results": {"notes": ["It is a half-metal in HSE06: the minority spin has a gap of 2.13 eV, with the Fermi level about 0.5 eV above the gap's lower edge.", "In r²SCAN it is a half-metal too.", "The remaining notes are on the crystal's structure and ground state.", "The magnetic order is undecided, since the lowest states are too close to rank with confidence.", "The Mn ions lie on a symmetry axis and, by a rough count from the net moment, may have their d level partly filled, and no run started from a Jahn–Teller distortion that alternates from ion to ion. So r²SCAN could have missed a gap that needs such a distortion, or an order of the orbitals or charges."]}, "run_times": {"this_property": ["HSE06 single point with band energies (13 atoms, 4×4×4 k-mesh, bands at 1 k-point, spin-polarised): 2.2 min on 16 vCPUs (Intel Xeon).", "HSE06 single point with band energies (13 atoms, 4×4×4 k-mesh, bands at 1 k-point, spin-polarised): 74 s on 32 vCPUs (Intel Xeon).", "PBEsol+U single point, 6 runs (13 atoms, 2×2×2 k-mesh, spin-polarised): 8 to 15 s each on 4 vCPUs (Intel Xeon), summing to 67 s.", "PBEsol+U search for the lowest filling of the orbitals (13 atoms, 2×2×2 k-mesh, spin-polarised, light settings): 18 s on 4 vCPUs (Intel Xeon).", "Together these used 81 vCPU-minutes."]}}